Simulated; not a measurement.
{"formula": "SrTiTeO6", "space_group": "P312", "property": "band gap under pressure", "method": {"name": "r²SCAN, from cells of slightly less and more volume with the shape and atoms relaxed, at 0 K", "program": "dft", "known_error": "In our tests of r²SCAN on nine mostly stiff crystals without moments, the gap's dE/d ln V was on average 1.0 eV from the measured one and its dE/dP 7 meV per GPa, though a soft crystal's error per GPa can be many times that."}, "notes": ["The slopes leave out spin–orbit coupling, which can change them.", "The remaining notes are on the crystal's structure and ground state.", "In a wide-gap oxide of Ti, V, Nb, Ta, Mo or W, the gap in r²SCAN is typically 0 to 15% below the measured edge of absorption, by our tests."], "caution": "Some of these results are doubtful; see the notes after them.", "values": {"gap_slope_with_pressure_meV_per_GPa": 18.4, "gap_slope_with_log_volume_eV": -1.7, "least_direct_gap_slope_with_log_volume_eV": -0.94, "hydrostatic_bulk_modulus_GPa": 92.7}, "structure": {"cell": {"a": 5.198, "c": 5.355}, "sites": [["Sr", "1a", 0, 0, 0], ["Ti", "1d", "1/3", "2/3", 0.5], ["Te", "1f", "2/3", "1/3", 0.5], ["O", "6l", 0.3852, 0.006, 0.7019]], "relaxed_in": "r²SCAN", "starting_structure": "a calculated one, made by putting other elements into a structure from the Materials Project or the Crystallography Open Database and relaxing it with the learned potential PET-OMat"}, "ground_state": {"method": "r²SCAN", "program": "dft", "energy_above_hull_meV_per_atom": 0, "band_gap_eV": 3.09, "band_gap_with_spin_orbit_eV": 3.09, "magnetic_order": "none"}, "notes_on_the_results": {"notes": ["With 2% less and more volume (steps of 0.02 in ln V), and the shape and atoms relaxed, the pressure changes by +1.94 and −1.77 GPa, which is a bulk modulus of 92.7 GPa. Each 1% of volume changes a by 0.16% and c by 0.67%.", "The r²SCAN gap changes by +34 meV when squeezed and by −35 meV when stretched, so dE/d ln V is −1.70 eV and dE/dP is 18.4 meV per GPa.", "The least direct gap changes by +18 meV when squeezed and by −20 meV when stretched, so its dE/d ln V is −0.94 eV and its dE/dP is 10.1 meV per GPa.", "A slope of under 1 eV in the volume is within the method's error, so even its sign is unsure."]}, "run_times": {"this_property": ["r²SCAN relaxation in a fixed cell, 5 runs (9 atoms, 7×7×7 k-mesh): from 8 s (1 step) to 10 s (4 steps) on 16 vCPUs (AMD EPYC), summing to 45 s.", "r²SCAN single point with band energies, 3 runs (9 atoms, 81 k-points): from 10 s (bands at 35 k-points) to 15 s (bands at 39 k-points) on 4 vCPUs (AMD EPYC), summing to 40 s.", "Together these used 15 vCPU-minutes."]}}